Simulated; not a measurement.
{"material": "amorphous SiO₂/largely crystalline HfO₂ with an oxide layer of 75% Yb and 25% Ti", "family": "dipole layers between amorphous silica and largely crystalline hafnia", "design": {"dopant": "Ti", "codopant": "Yb", "share": 75}, "added_cations_1e14_per_cm2": {"Ti": 1.81, "Yb": 5.44}, "method": "Learned potentials made this structure. NEP89 quenched the two films, and PET-MAD relaxed them, and then, with every mass set to 25 u, melted the middle of the stack at 5000 K, held it at 3200 K for 4.5 ps, cooled it to 1400 K in 9 ps and then to 100 K, and relaxed it. r²SCAN in VASP at 420 eV (PAW, Γ point, dipole correction) then relaxed it for up to 12 steps, towards 0.12 eV/Å. Atoms tagged 0 stayed where the potentials put them, and those tagged 2 moved as one body. A threshold shift is the vacuum step of a blank, which is the same stack with a layer of HfO₂, less this stack's. The learned potential is poor for open 4f shells, so it melted Lu in place of Yb, and only the DFT relaxation tells the two apart. There Yb is trivalent, with its 4f electrons held in the core, so their levels are left out of the gap. Our DFT code has no PAW file of Eu, Gd or Yb with 4f in the core, so VASP calculated these cells. The undoped ones are our DFT code's.", "check_against_measurements": "This method missed its check: for six elements, differences between mean shifts were 0.32 V off, where 0.25 was allowed and predicting no change gives 0.44. That supports a large change's direction, and not its size. The other quantities are unchecked. Measured with Ti alone, in other stacks: about +0.25 V for 1 nm of its oxide (Maeng et al., Applied Physics Letters 96, 082905, 2010). No measured shift was compared for Yb.", "limits": "There is no silicon channel, gate metal or fixed charge, and the layer was put at the interface by hand. The potentials have no explicit long-range electrostatics. PET-MAD's energies favour large dipoles more than r²SCAN's do, so it probably exaggerates differences between layers. The slab's free faces can set its gap. The melt's height is fixed by an assumed volume for each oxide, which the added thickness mostly repeats.", "note": "This is one small glass. Its step scatters from glass to glass by 0.6 to 1.2 V, depending on the layer, so only the mean of many is a prediction. A state's shares are of its weight inside VASP's PAW spheres, and another division would give other shares.", "zero_of_the_shifts": "The blank only adds HfO₂ to HfO₂, which should shift nothing, yet its vacuum step lies 0.26 ± 0.05 V from that of the stack with no layer, for an unknown cause. So the zero of these shifts is unsure by about that much, and those from the blank were mostly more negative than the measured ones. This layer's mean shift is negative from the blank and positive from the stack with no layer, so the calculation doesn't show which way it moves a threshold.", "threshold_shift_of_all_cells_V": {"mean": -0.137, "standard_error": 0.068, "cells": 126, "mean_from_the_stack_with_no_layer": 0.123}, "r2SCAN": {"vacuum_step_hafnia_less_silica_eV": -2.034, "slab_gap_eV": 2.845, "highest_filled_state_shares": {"Si": 0.0, "O": 0.91, "Hf": 0.03, "Yb": 0.06, "Ti": 0.0}, "lowest_empty_state_shares": {"Si": 0.0, "O": 0.07, "Hf": 0.07, "Yb": 0.0, "Ti": 0.85}, "threshold_shift_V": 0.101, "largest_force_left_eV_per_angstrom": 0.851, "dopants": {"Ti": {"effective_coordination_number": 4.05, "oxygen_bond_angstrom": 1.87, "share_of_its_oxygens_on_Si": 0.12, "share_of_its_oxygens_on_Hf": 0.75}, "Yb": {"effective_coordination_number": 5.23, "oxygen_bond_angstrom": 2.213, "share_of_its_oxygens_on_Si": 0.52, "share_of_its_oxygens_on_Hf": 0.66}}, "Si_O_Si_bridges": 40, "oxygens_on_one_Si": 16, "O_O_bonds": 0}, "structure_from_the_learned_potentials": {"cell_angstrom": [10.5, 10.5, 29.0], "elements": "Si O O O O Si Si O O O Si O Si O O Si Si O Si Si O O O O O O O Si O O Si O O O O O O O Si O Si Si O O Si O Si O O O O Si O O O O Si O O O Si O O Si O O Si O O Si Si Si O Hf Hf O O O O O O O O Hf O Hf O O O O O Hf O Hf O Hf O O O O O Hf Hf O O Hf Hf O O O O O Hf Hf O O O O Hf Hf O O O O Hf Hf O O O O Hf Hf O O Hf Hf O Hf Hf O O O Hf O O Yb O O Ti O Yb O O O O Yb O O O Yb Yb O O Ti Yb", "tags": "000001011011011100101010101100101100001101100101011011011110000110100100221222121111112221212121122121112212111222111122122112111222222112212211111111111111111111111", "positions_angstrom": [[2.89, 8.423, 5.828], [7.888, 6.806, 6.176], [8.286, 2.009, 7.154], [9.665, 8.575, 5.68], [4.387, 8.602, 5.252], [5.837, 6.418, 15.275], [6.776, 9.222, 8.709], [4.493, 3.75, 9.976], [8.394, 6.226, 12.873], [8.072, 8.752, 7.845], [10.408, 10.026, 16.613], [8.413, 4.71, 10.752], [1.938, 3.24, 6.895], [7.198, 10.39, 9.66], [3.042, 6.26, 11.678], [9.472, 5.65, 9.912], [1.843, 8.073, 8.369], [3.144, 2.26, 6.415], [5.969, 7.625, 11.081], [1.388, 6.0, 6.37], [6.33, 2.072, 10.52], [4.971, 0.527, 5.663], [6.122, 5.991, 11.44], [1.742, 9.541, 5.47], [0.493, 5.102, 10.039], [8.966, 5.626, 8.364], [6.222, 7.92, 9.524], [7.502, 5.147, 12.021], [0.643, 9.047, 7.828], [0.4, 2.81, 6.591], [10.36, 1.201, 10.245], [2.182, 4.626, 6.132], [2.308, 8.131, 9.894], [0.704, 0.747, 13.126], [7.006, 9.18, 5.418], [5.868, 2.868, 6.107], [1.496, 6.551, 7.901], [10.315, 5.756, 6.072], [8.72, 7.64, 12.073], [9.495, 8.79, 12.845], [8.16, 8.385, 6.251], [7.31, 0.88, 10.908], [8.945, 1.074, 11.095], [10.125, 0.452, 6.2], [8.85, 5.644, 6.741], [0.822, 10.483, 10.679], [0.329, 9.528, 6.29], [9.368, 7.13, 10.636], [4.987, 1.571, 8.166], [6.748, 0.968, 14.736], [2.06, 8.777, 12.344], [9.874, 1.693, 7.172], [0.012, 8.853, 17.854], [6.914, 3.935, 12.874], [2.157, 7.042, 5.392], [4.558, 8.323, 11.506], [2.956, 7.796, 11.367], [2.376, 3.633, 11.426], [6.6, 7.852, 15.209], [5.635, 9.435, 7.582], [4.702, 1.822, 6.574], [6.578, 3.609, 8.468], [3.113, 8.473, 7.445], [1.649, 10.336, 12.092], [8.033, 5.968, 18.498], [1.97, 3.516, 8.48], [1.438, 3.763, 10.077], [10.328, 1.296, 8.657], [8.047, 4.34, 6.277], [5.483, 2.745, 9.284], [7.188, 3.207, 6.999], [5.518, 9.542, 5.969], [3.412, 2.312, 21.92], [10.411, 0.842, 23.313], [4.642, 7.539, 18.314], [6.907, 2.311, 21.924], [5.156, 4.799, 23.69], [5.162, 7.24, 23.741], [5.053, 8.808, 20.032], [5.163, 10.048, 23.686], [5.308, 6.052, 19.52], [3.061, 0.646, 12.102], [8.505, 0.83, 19.553], [3.552, 10.184, 19.488], [3.637, 3.888, 17.904], [10.393, 4.672, 19.536], [10.408, 4.84, 21.733], [10.406, 7.563, 21.928], [10.417, 10.091, 21.729], [6.893, 3.486, 18.094], [1.664, 10.046, 23.684], [6.641, 9.748, 16.047], [3.409, 4.84, 21.734], [3.502, 4.803, 19.631], [10.409, 2.314, 21.927], [6.878, 4.748, 19.625], [3.424, 0.975, 17.845], [3.41, 7.561, 21.93], [8.657, 4.799, 23.688], [8.666, 3.795, 20.158], [6.914, 7.559, 21.921], [3.177, 10.352, 16.173], [6.592, 3.09, 14.752], [1.641, 9.637, 20.016], [1.664, 1.987, 23.736], [3.412, 0.841, 23.311], [2.384, 2.422, 13.284], [8.656, 7.244, 23.748], [9.354, 6.997, 16.5], [4.71, 5.759, 14.292], [9.957, 3.832, 17.817], [3.416, 10.086, 21.729], [6.91, 6.093, 23.317], [8.658, 3.429, 22.215], [2.947, 8.787, 17.871], [10.394, 0.745, 17.728], [6.736, 0.908, 17.524], [8.782, 8.749, 20.037], [6.909, 0.844, 23.315], [8.659, 8.679, 22.212], [5.353, 9.348, 17.649], [1.657, 4.796, 23.689], [8.664, 10.052, 23.68], [5.221, 0.911, 19.639], [5.116, 2.394, 18.039], [1.659, 8.677, 22.212], [0.142, 6.563, 18.942], [5.089, 2.984, 16.042], [2.865, 6.628, 19.054], [5.157, 1.992, 23.743], [5.159, 3.431, 22.215], [5.163, 8.677, 22.214], [1.653, 7.238, 23.742], [6.91, 10.089, 21.732], [10.405, 6.092, 23.318], [6.826, 10.162, 19.296], [5.134, 3.543, 20.042], [1.66, 3.429, 22.213], [3.407, 6.091, 23.32], [1.279, 9.798, 15.836], [8.658, 1.992, 23.742], [6.911, 4.837, 21.733], [10.173, 10.132, 19.603], [4.768, 9.758, 15.115], [8.355, 2.982, 15.665], [8.696, 5.003, 16.505], [0.374, 2.651, 10.625], [9.085, 10.166, 15.659], [8.947, 7.562, 18.088], [2.08, 3.865, 14.505], [8.623, 2.082, 17.682], [6.904, 5.175, 15.427], [4.449, 2.734, 13.195], [1.94, 6.331, 16.574], [4.96, 6.451, 16.701], [9.03, 0.165, 13.474], [7.733, 8.937, 17.758], [7.222, 8.268, 11.85], [6.923, 0.36, 12.365], [4.903, 0.566, 13.353], [4.316, 4.596, 11.893], [1.67, 3.885, 20.043], [3.055, 1.172, 14.76], [1.546, 7.357, 17.868], [3.413, 4.748, 15.813]]}, "structure_after_r2SCAN": {"cell_angstrom": [10.5, 10.5, 29.0], "elements": "Si O O O O Si Si O O O Si O Si O O Si Si O Si Si O O O O O O O Si O O Si O O O O O O O Si O Si Si O O Si O Si O O O O Si O O O O Si O O O Si O O Si O O Si O O Si Si Si O Hf Hf O O O O O O O O Hf O Hf O O O O O Hf O Hf O Hf O O O O O Hf Hf O O Hf Hf O O O O O Hf Hf O O O O Hf Hf O O O O Hf Hf O O O O Hf Hf O O Hf Hf O Hf Hf O O O Hf O O Yb O O Ti O Yb O O O O Yb O O O Yb Yb O O Ti Yb", "tags": "000001011011011100101010101100101100001101100101011011011110000110100100221222121111112221212121122121112212111222111122122112111222222112212211111111111111111111111", "positions_angstrom": [[2.89, 8.423, 5.828], [7.888, 6.806, 6.176], [8.286, 2.009, 7.154], [9.665, 8.575, 5.68], [4.387, 8.602, 5.252], [5.393, 6.3, 15.056], [6.776, 9.222, 8.709], [4.456, 3.781, 9.887], [8.312, 6.051, 12.953], [8.072, 8.752, 7.845], [9.868, 10.122, 16.31], [8.26, 4.65, 10.728], [1.938, 3.24, 6.895], [7.22, 10.389, 9.662], [3.111, 6.378, 11.608], [9.372, 5.551, 9.918], [1.843, 8.073, 8.369], [3.144, 2.26, 6.415], [5.984, 7.71, 11.129], [1.388, 6.0, 6.37], [6.21, 2.03, 10.524], [4.971, 0.527, 5.663], [6.069, 6.078, 11.431], [1.742, 9.541, 5.47], [0.32, 4.872, 10.017], [8.966, 5.626, 8.364], [6.238, 7.952, 9.566], [7.34, 5.108, 11.974], [0.643, 9.047, 7.828], [0.4, 2.81, 6.591], [10.299, 1.127, 10.23], [2.182, 4.626, 6.132], [2.327, 8.228, 9.882], [0.537, 0.696, 12.949], [7.006, 9.18, 5.418], [5.868, 2.868, 6.107], [1.496, 6.551, 7.901], [10.315, 5.756, 6.072], [8.73, 7.489, 12.16], [9.589, 8.564, 12.93], [8.16, 8.385, 6.251], [7.262, 0.904, 10.895], [8.871, 1.248, 11.034], [10.125, 0.452, 6.2], [8.85, 5.644, 6.741], [0.47, 10.205, 10.627], [0.329, 9.528, 6.29], [9.33, 6.982, 10.719], [4.987, 1.571, 8.166], [5.87, 0.995, 14.618], [2.057, 8.811, 12.341], [9.874, 1.693, 7.172], [-0.702, 8.909, 17.475], [6.593, 3.941, 12.727], [2.157, 7.042, 5.392], [4.591, 8.502, 11.516], [2.993, 7.901, 11.343], [2.352, 3.825, 11.365], [6.09, 7.745, 14.873], [5.635, 9.435, 7.582], [4.702, 1.822, 6.574], [6.578, 3.609, 8.468], [3.113, 8.473, 7.445], [1.468, 10.272, 11.935], [7.559, 5.943, 18.411], [1.97, 3.516, 8.48], [1.433, 3.695, 10.038], [10.328, 1.296, 8.657], [8.047, 4.34, 6.277], [5.452, 2.754, 9.26], [7.188, 3.207, 6.999], [5.518, 9.542, 5.969], [2.715, 2.41, 21.484], [9.714, 0.939, 22.877], [3.982, 7.577, 17.915], [6.21, 2.409, 21.488], [4.459, 4.896, 23.253], [4.465, 7.338, 23.304], [4.36, 8.848, 19.559], [4.466, 10.146, 23.25], [4.64, 6.037, 19.04], [2.778, 0.706, 11.7], [7.892, 0.877, 19.191], [2.854, 10.213, 19.043], [2.855, 3.834, 17.559], [9.61, 4.774, 19.065], [9.711, 4.937, 21.296], [9.709, 7.66, 21.491], [9.719, 10.188, 21.292], [6.162, 3.357, 17.811], [0.967, 10.143, 23.247], [5.954, 9.676, 15.679], [2.712, 4.938, 21.298], [2.783, 4.836, 19.216], [9.712, 2.412, 21.49], [6.209, 4.733, 19.196], [2.766, 0.958, 17.413], [2.712, 7.658, 21.494], [7.96, 4.897, 23.252], [8.001, 3.72, 19.714], [6.216, 7.656, 21.485], [2.725, 10.204, 15.753], [5.891, 3.052, 14.491], [0.966, 9.638, 19.639], [0.966, 2.085, 23.3], [2.715, 0.939, 22.875], [2.115, 2.402, 12.984], [7.958, 7.341, 23.311], [8.661, 7.005, 16.133], [4.403, 5.476, 14.027], [9.309, 4.018, 17.266], [2.718, 10.183, 21.293], [6.213, 6.19, 22.88], [7.961, 3.527, 21.779], [2.22, 8.78, 17.514], [9.804, 0.838, 17.421], [6.169, 0.778, 17.2], [8.093, 8.834, 19.622], [6.211, 0.941, 22.879], [7.962, 8.776, 21.776], [4.404, 9.386, 16.949], [0.96, 4.893, 23.252], [7.966, 10.15, 23.244], [4.552, 0.891, 19.24], [4.364, 2.39, 17.727], [0.962, 8.774, 21.776], [-0.475, 6.664, 18.578], [4.428, 3.124, 15.805], [2.233, 6.627, 18.558], [4.46, 2.09, 23.306], [4.461, 3.529, 21.778], [4.465, 8.775, 21.777], [0.956, 7.335, 23.306], [6.213, 10.186, 21.295], [9.708, 6.189, 22.882], [6.261, 10.228, 18.972], [4.384, 3.565, 19.65], [0.963, 3.527, 21.776], [2.709, 6.188, 22.883], [0.728, 9.895, 15.511], [7.96, 2.089, 23.306], [6.213, 4.934, 21.297], [9.528, 10.178, 19.201], [4.216, 9.512, 14.528], [7.796, 2.904, 15.257], [8.657, 4.976, 15.438], [0.665, 2.38, 10.728], [8.549, 10.206, 15.351], [8.208, 7.519, 17.733], [1.546, 3.78, 14.186], [7.948, 2.208, 17.326], [6.51, 5.133, 15.355], [4.227, 2.701, 13.006], [1.204, 6.284, 16.129], [4.306, 6.448, 16.316], [8.99, -0.008, 13.286], [6.727, 8.711, 17.51], [7.279, 8.235, 11.935], [6.925, 0.344, 12.354], [4.582, 0.42, 12.981], [4.273, 4.638, 11.811], [0.915, 4.002, 19.617], [2.79, 1.121, 14.413], [0.845, 7.367, 17.43], [2.831, 4.721, 15.519]]}, "run_times": ["melt and quench of 2 cells with the learned potential PET-MAD, 64 runs (165 atoms): 2,220 to 6,643 s each on 4 vCPUs (AMD EPYC, Intel Xeon).", "r²SCAN relaxation in VASP, 127 runs (165 atoms): 1,233 to 15,288 s each on 16 vCPUs (AMD EPYC, Intel Xeon).", "HSE06 single point in VASP, 4 runs (165 atoms): 1,239 to 1,842 s each on 16 vCPUs (AMD EPYC, Intel Xeon)."]}